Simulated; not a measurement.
{"formula": "Ca2CuAu", "space_group": "Amm2", "property": "relaxed structure and formation energy", "method": {"name": "r²SCAN", "program": "dft", "known_error": "On alloys and other crystals with few anions or none in our tests, it missed measured formation enthalpies by 0.05 eV per atom and volumes by 1.5% on average. Its competing phases and elements may have used any of our builds. Put on one zero, their energies agreed within 0.13 meV per atom in nine of ten, but about one magnetic run in fifty ended in another state."}, "notes": ["A learned potential took the relaxation's first steps, and DFT finished it. No distortion of lower symmetry was looked for, except any that an order of spins or orbitals brings, so the crystal may be unstable against one.", "The values with spin–orbit coupling rest on a further run, with no atom moved. All the others leave it out.", "The hull is built from a list of measured and predicted phases of these elements, in the same method. Most of those were relaxed by a learned potential and then loosely by DFT, which in a few left the potential's cell as it was.", "In our tests the cohesive energies of 22 transition metals missed by 0.4 eV per atom on average, and a compound carries its elements' errors in proportion.", "The states at the Fermi level are averaged over about 0.1 eV.", "A label such as Ca1 counts that element's sites, in the structure's order.", "The formation energy is relative to fcc Ca, fcc Cu and fcc Au."], "structure": {"cell": {"a": 4.386, "b": 4.126, "c": 10.823}, "sites": [["Ca", "2a", 0, 0, 0], ["Ca", "2b", 0.5, 0, 0.2843], ["Cu", "2a", 0, 0, 0.7076], ["Au", "2b", 0.5, 0, 0.5744]], "relaxed_in": "r²SCAN", "before_relaxation": {"source": "a calculated one from the Open Quantum Materials Database", "space_group": "Amm2", "cell": {"a": 4.493, "b": 4.083, "c": 10.971}, "sites": [["Ca", "2a", 0, 0, 0], ["Ca", "2b", 0.5, 0, 0.2821], ["Cu", "2a", 0, 0, 0.7109], ["Au", "2b", 0.5, 0, 0.5715]]}}, "values": {"formation_energy_eV_per_atom": -0.492, "energy_above_hull_meV_per_atom": 20, "cohesive_energy_eV_per_atom": 3.36, "band_gap_eV": 0.0, "states_at_fermi_level_per_eV_per_atom": 0.55, "unenhanced_sommerfeld_coefficient_mJ_per_K2_per_mol_of_atoms": 1.29, "density_g_per_cm3": 5.78, "volume_Å3_per_atom": 24.48, "magnetic_order": "none", "formation_energy_with_spin_orbit_eV_per_atom": -0.502, "band_gap_with_spin_orbit_eV": 0.0, "states_at_fermi_level_with_spin_orbit_per_eV_per_atom": 0.55, "dimensions_of_bonding": 3, "is_polar": true, "nearest_neighbours_Å": {"Cu–Au": 2.62, "Ca–Cu": 3.05, "Ca–Au": 3.07}, "neighbours": {"Ca1": "3 Cu (2 at 3.05 and 1 at 3.16 Å), 4 Au at 3.12 Å and 6 Ca (2 at 3.78 and 4 at 3.81 Å)", "Ca2": "3 Au (2 at 3.07 and 1 at 3.14 Å), 4 Cu at 3.12 Å and 6 Ca (2 at 3.78 and 4 at 3.81 Å)", "Cu": "2 Au at 2.62 Å (113° apart) and 7 Ca (2 at 3.05, 4 at 3.12 and 1 at 3.16 Å)", "Au": "2 Cu at 2.62 Å (113° apart) and 7 Ca (2 at 3.07, 4 at 3.12 and 1 at 3.14 Å)"}, "lowest_mixture_of_other_formulas": [{"formula": "Ca5Au3", "space_group": "I4/mcm", "share_of_atoms": 0.56, "formation_energy_eV_per_atom": -0.71, "structure_is_from": "the Materials Project"}, {"formula": "CaCu5", "space_group": "P6/mmm", "share_of_atoms": 0.3, "formation_energy_eV_per_atom": -0.115, "structure_is_from": "the Materials Project"}, {"formula": "Ca5Au2", "space_group": "C2/c", "share_of_atoms": 0.14, "formation_energy_eV_per_atom": -0.573, "structure_is_from": "the Materials Project"}], "energy_above_that_mixture_meV_per_atom": 20}, "notes_on_the_results": {"notes": ["Learned potentials relaxed some other structures of this formula and put them higher, and DFT didn't calculate them. The nearest is in space group Fm-3m, and is estimated to lie about 80 meV per atom higher.", "The relaxed crystal is itself among the listed phases, one from OQMD.", "No lower state came from starting with parallel spins."]}, "run_times": {"relaxation_and_ground_state": ["The learned potential PET-MAD, first guess at the structure, which DFT may not use (4 atoms): 11 s on 4 vCPUs (AMD EPYC).", "r²SCAN single point, 4 runs (4 atoms): from 9 s (320 k-points, light settings) to 17 s (320 k-points, spin-polarised, light settings) on 4 vCPUs (AMD EPYC), summing to 55 s.", "r²SCAN relaxation (4 atoms, 420 k-points, 5 steps): 23 s on 4 vCPUs (AMD EPYC).", "r²SCAN relaxation (4 atoms, 2,112 k-points, 5 steps): 24 s on 16 vCPUs (AMD EPYC).", "r²SCAN single point with band energies (4 atoms, 480 k-points, bands at 358 k-points): 18 s on 4 vCPUs (AMD EPYC).", "r²SCAN single point with density of states (4 atoms, 1,755 k-points): 37 s on 4 vCPUs (AMD EPYC).", "r²SCAN+SOC single point with density of states (4 atoms, 1,755 k-points): 36 s on 16 vCPUs (AMD EPYC).", "Together these used 26 vCPU-minutes."]}}